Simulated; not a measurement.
{"formula": "La3PdAu2", "space_group": "Cmmm", "property": "optical response and colour of a metal", "method": {"name": "r²SCAN", "program": "dft", "known_error": "In our tests on 21 metals, its reflectance near 633 nm missed the measured one by 4 percentage points in the median, but by 19 to 28 in copper, TiN and AuAl₂, and in an earlier test by 38 in VN."}, "notes": ["The spectrum is that of independent particles, without local fields or spin–orbit coupling. The free electrons' damping isn't calculated, but taken as 0.1 eV. The transitions between bands are smeared by 0.1 eV, and their lifetimes, which would smooth peaks and dips, are left out.", "A reflectance is a flat surface's at normal incidence, and the colour is that of its mirror reflection in daylight. They and ε are means over polarisations. The film is free-standing and has that mean ε, and the sunlight is AM1.5G. The sphere is far smaller than the wavelength, and a value for a range is a mean over photon energy. The dip is the lowest clear local minimum from 390 to 750 nm, and its place is only rough.", "r²SCAN puts the filled d bands of Au too high, so any transitions from them begin too low, in a true metal by some tenths of an eV. r²SCAN misplaces the f levels of La, so the transitions from or to them are unreliable.", "The lowest plasmon is taken as the first energy at which ε₁ rises through zero with an ε₂ under 2, or under 5 if that zero is sharp. The strongest peak of energy loss can lie far higher. Over 8 eV ε₁ often grazes zero, so the plasmon can be many eV wide, and another zero could have counted. Its energy hasn't been tested against measurement."], "structure": {"cell": {"a": 5.253, "b": 15.977, "c": 7.48}, "sites": [["La", "4k", 0, 0, 0.2509], ["La", "8n", 0, 0.3303, 0.2416], ["Pd", "4i", 0, 0.1515, 0], ["Au", "2b", 0.5, 0, 0], ["Au", "2c", 0.5, 0, 0.5], ["Au", "4j", 0, 0.169, 0.5]], "relaxed_in": "r²SCAN", "starting_structure": "a calculated one from the Alexandria database"}, "values": {"unscreened_plasma_energy_of_free_electrons_eV": 4.39, "least_unscreened_plasma_energy_over_polarisations_eV": 4.3, "polarisation_of_plasmon_and_onset": "none, as they are those of the mean ε", "lowest_plasmon_eV": 10.46, "interband_onset_eV": null, "reflectance_percent": {"450 nm": 42, "550 nm": 58, "633 nm": 50, "650 nm": 50}, "permittivity_at_633_nm": {"ε1": -0.54, "ε2": 16}, "dip_in_reflectance": {"wavelength_nm": 720, "reflectance_percent": 47}, "interband_ε2": {"0.5 eV": 43, "0.75 eV": 23, "1 eV": 16, "1.25 eV": 14, "1.5 eV": 12, "2 eV": 16, "3 eV": 6.9, "5 eV": 12}, "plasmonic_quality_−ε1/ε2_at_633_nm": 0.03, "colour_CIELAB": {"L*": 79, "a*": -7, "b*": 13, "C*": 15}, "sunlight_absorbed_by_an_opaque_piece_percent": 42, "daylight_through_a_10_nm_film_percent": 32, "width_of_hyperbolic_range_eV": 0.0, "absorption_of_a_small_sphere_in_water_um2_per_um3": {"400 to 700 nm": 26, "700 to 1350 nm": 8.8}, "mean_interband_ε2_from_800_to_2500_nm": 19}, "ground_state": {"method": "r²SCAN", "program": "dft", "energy_above_hull_meV_per_atom": 77, "magnetic_order": "none"}, "notes_on_the_results": {"notes": ["The free electrons' plasma energy is 4.39 eV (4.5 along a, 4.3 along b and 4.3 along c). The mean ε₁ first rises through zero at 1.76 eV, but with an ε₂ of 14 that is too damped to count as a plasmon. The lowest zero that is sharp, or has little loss, is the plasmon at 10.46 eV.", "Up to 8 eV, the mean ε₂ of the transitions between bands has local peaks of 16 at 2.0 eV and 12 at 5.0 eV. It is already over 1 at 0.3 eV, the lowest energy that is looked at, so no onset is given. A clear window, in which it stays under 1 just above the plasmon, is looked for only where the plasmon lies under 5 eV.", "At 633 nm, depending on the polarisation, it reflects 51% along a, 49% along b and 51% along c, a contrast of 2 points.", "Between 0.5 and 5 eV, a small sphere of it in water absorbs with its most prominent peak at 3.48 eV, where its cross-section for each volume is 39 μm² per μm³ and ε is 0.67 + 6.9i. The sphere's plasmon needs ε₁ near −3.5 and a small ε₂.", "From 1.74 eV to 1.79 eV, ε₁ is negative for one polarisation and positive for another, and that is the widest of several such stretches. But to count as hyperbolic it has to be larger in size than ε₂ in both, and no such range is 0.05 eV wide. Within that stretch it comes nearest at 1.77 eV, where ε is 0.09 + 14i along a, −0.16 + 13i along b and 0.17 + 14i along c."]}, "run_times": {"this_property": ["r²SCAN single point with independent-particle optics (12 atoms, 192 k-points, 96-point k-mesh for the optics, 260 bands, k·p interpolation between the k-points): 5.4 min on 4 vCPUs (Intel Xeon)."]}}